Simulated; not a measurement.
{"formula": "Ge2Se3S", "space_group": "Cm", "property": "surface energy and band edges", "of": {"face": "(4 0 -1)", "terminations": ["Se, with Se at 1.15 Å beneath it as cut", "Se, with S at 1.20 Å beneath it as cut"]}, "method": {"name": "r²SCAN+rVV10 on a slab, with HSE06 for the band edges that are marked so", "program": "dft", "known_error": "In our tests on ten faces, ionisation energies were on average 0.4 eV off in HSE06 and 0.8 in r²SCAN, and up to 1.1 and 1.7 too low (MgO), and seven faces' affinities 0.3 and 0.4 eV off on average, and up to 0.9 and 1.2; the surface energy is untested."}, "notes": ["Layers, chains or molecules can stay where the learned potential left them, with forces under the limit, so the outer atoms' moves are unsure.", "The cut isn't flat, but goes round some atoms.", "The cut breaks no bond between nearest neighbours.", "The slab's two sides differ, so its energy and stress are their means, and any pair of numbers is in the order of the terminations.", "The slab is bare and stoichiometric. A learned potential (PET-OMat) chose its cut and starting positions, from which r²SCAN+rVV10 relaxed it, with its middle held. A reconstruction may have been missed.", "The remaining notes are on the crystal's structure and ground state.", "The gap in r²SCAN+rVV10 is typically 20 to 30% too narrow, by our tests."], "structure": {"cell": {"a": 10.997, "b": 6.062, "c": 6.196, "beta": 124.58}, "sites": [["Ge", "4b", 0, 0.2476, 0], ["Se", "2a", 0.1346, 0, 0.355], ["Se", "2a", 0.3659, 0, 0.081], ["Se", "2a", 0.6286, 0, 0.9065], ["S", "2a", 0.8751, 0, 0.6771]], "relaxed_in": "r²SCAN+rVV10", "starting_structure": "a calculated one from the Open Quantum Materials Database", "slab": {"atoms": 42, "thickness_A": 19.0, "surface_cell": {"a": 6.06, "b": 10.75, "gamma": 73.6}}}, "values": {"mean_surface_energy_J_per_m2": 0.14, "ionisation_energy_eV": [5.99, 6.18], "electron_affinity_eV": [4.62, 4.82], "ionisation_energy_hse06_eV": [6.38, 6.59], "electron_affinity_hse06_eV": [4.29, 4.51], "mean_tensile_surface_stress_averaged_over_directions_N_per_m": 0.0, "outer_atoms_move_out_from_slab_middle_A": [{"Se": 0.02}, {"Se": 0.05}]}, "ground_state": {"method": "r²SCAN+rVV10", "program": "dft", "energy_above_hull_meV_per_atom": 43, "magnetic_order": "none"}, "run_times": {"this_property": ["The learned potential PET-OMat, first guess at the structure, which DFT may not use (6 atoms): 16 s on 4 vCPUs (AMD EPYC).", "The learned potential PET-OMat, screening and relaxations of candidate slabs, 5 runs (at most 128 atoms): from 44 s (1 face) to 3.4 min (13 faces) on 16 vCPUs, summing to 7.5 min.", "r²SCAN+rVV10 single point, 8 runs (cell with vacuum): from 7 s (24 atoms, 16 k-points) to 39 s (42 atoms, 12 k-points) on 16 vCPUs, summing to 2.7 min.", "r²SCAN+rVV10 single point, 8 runs: from 16 s (6 atoms, 96 k-points) to 55 s (18 atoms, 16 k-points, cell with vacuum) on 4 vCPUs (Intel Xeon), summing to 4.0 min.", "r²SCAN+rVV10 relaxation in a fixed cell, 4 runs (9 k-points, cell with vacuum): from 25 s (18 atoms, 5 steps) to 69 s (42 atoms, 5 steps) on 16 vCPUs (Intel Xeon), summing to 2.7 min.", "r²SCAN+rVV10 single point with band energies, 2 runs (cell with vacuum): 42 s (24 atoms, 16 k-points, bands at 13 k-points) and 99 s (42 atoms, 8 k-points, bands at 15 k-points) on 16 vCPUs (Intel Xeon).", "r²SCAN+rVV10 single point with band energies, 2 runs (6 atoms, bands at 1 k-point): 18 s (48 k-points) and 22 s (108 k-points) on 4 vCPUs (Intel Xeon).", "HSE06 single point with band energies (6 atoms, 108 k-points, bands at 2 k-points): 59 s on 16 vCPUs (Intel Xeon).", "HSE06 single point, 2 runs (4 k-points, cell with vacuum): 29 s (30 atoms) and 40 s (18 atoms) on 16 vCPUs.", "Together these used 5.0 vCPU-hours.", "These runs were for 5 cuts of its faces together."]}}